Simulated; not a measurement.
{"material": "amorphous SiO₂/largely crystalline HfO₂ with an oxide layer of 50% Sr and 50% Zr", "family": "dipole layers between amorphous silica and largely crystalline hafnia", "design": {"dopant": "Zr", "codopant": "Sr", "share": 50}, "added_cations_1e14_per_cm2": {"Sr": 3.63, "Zr": 3.63}, "method": "Learned potentials made this structure. NEP89 quenched the two films, and PET-MAD relaxed them, and then, with every mass set to 25 u, melted the middle of the stack at 5000 K, held it at 3200 K for 4.5 ps, cooled it to 1400 K in 9 ps and then to 100 K, and relaxed it. r²SCAN at 500 eV (PAW, Γ point, dipole correction) then relaxed it for up to 12 steps, towards 0.12 eV/Å. Atoms tagged 0 stayed where the potentials put them, and those tagged 2 moved as one body. The undoped stacks' and crystalline oxides' values were calculated beforehand in the DFT code, with the same PAW files. A threshold shift is the vacuum step of a blank, which is the same stack with a layer of HfO₂, less this stack's.", "check_against_measurements": "This method missed its check: for six elements, differences between mean shifts were 0.32 V off, where 0.25 was allowed and predicting no change gives 0.44. That supports a large change's direction, and not its size. The other quantities are unchecked. Measured with Sr alone, in other stacks: the most negative of five caps of unknown dose (Kirsch et al., Applied Physics Letters, 2008), whose shifts were 0.25 to 0.6 V in size (Sivasubramani et al., VLSI Symposium 2007). No measured shift was compared for Zr.", "limits": "There is no silicon channel, gate metal or fixed charge, and the layer was put at the interface by hand. The potentials have no explicit long-range electrostatics. PET-MAD's energies favour large dipoles more than r²SCAN's do, so it probably exaggerates differences between layers. The slab's free faces can set its gap. The melt's height is fixed by an assumed volume for each oxide, which the added thickness mostly repeats.", "note": "This is one small glass. Its step scatters from glass to glass by 0.6 to 1.2 V, depending on the layer, so only the mean of many is a prediction. A state's shares are as the DFT code divides it among the atoms, and another division would give other shares.", "zero_of_the_shifts": "The blank only adds HfO₂ to HfO₂, which should shift nothing, yet its vacuum step lies 0.26 ± 0.05 V from that of the stack with no layer, for an unknown cause. So the zero of these shifts is unsure by about that much, and those from the blank were mostly more negative than the measured ones.", "threshold_shift_of_all_cells_V": {"mean": -0.602, "standard_error": 0.078, "cells": 128, "mean_from_the_stack_with_no_layer": -0.338}, "r2SCAN": {"vacuum_step_hafnia_less_silica_eV": -1.629, "slab_gap_eV": 3.501, "highest_filled_state_shares": {"O": 0.94, "Si": 0.05, "Hf": 0.0, "Zr": 0.0, "Sr": 0.01}, "lowest_empty_state_shares": {"O": 0.4, "Si": 0.0, "Hf": 0.6, "Zr": 0.0, "Sr": 0.0}, "threshold_shift_V": 0.002, "largest_force_left_eV_per_angstrom": 0.048, "dopants": {"Sr": {"effective_coordination_number": 5.71, "oxygen_bond_angstrom": 2.6, "share_of_its_oxygens_on_Si": 0.68, "share_of_its_oxygens_on_Hf": 0.16}, "Zr": {"effective_coordination_number": 5.0, "oxygen_bond_angstrom": 2.076, "share_of_its_oxygens_on_Si": 0.44, "share_of_its_oxygens_on_Hf": 0.39}}, "Si_O_Si_bridges": 40, "oxygens_on_one_Si": 16, "O_O_bonds": 0}, "structure_from_the_learned_potentials": {"cell_angstrom": [10.5, 10.5, 29.0], "elements": "O O O Si O Si Si Si O O O O O O Si O Si Si O O O O O O Si O Si O O Si Si Si O Si O O O Si Si O O O O O O O O Si O O O Si O Si O O O O O O Si O Si O Si O Si O Si O Si O O O O O O O Hf O O O O O O Hf Hf Hf O Hf O Hf O O Hf O O O O O O O O O O Hf O O Hf O O O O Hf O Hf Hf O O O O Hf O Hf O O Hf O O O Hf Hf O O Hf Hf Hf Hf O Hf Hf O O Hf Zr O O Zr Sr Sr O O Zr O Sr O O O O O Sr O O Zr", "tags": "10100011111111100111100011000101010111110011101110101110000000100111000011211211212212221111122212121121122211221111222221211221111121222221222111111111111111111111", "positions_angstrom": [[5.002, 7.924, 11.527], [4.009, 0.845, 5.695], [1.667, 2.173, 12.086], [4.506, 9.771, 5.81], [3.148, 3.468, 6.163], [2.521, 4.906, 6.759], [3.108, 5.0, 9.702], [9.105, 2.95, 9.221], [2.889, 8.066, 17.083], [9.521, 6.306, 10.953], [9.715, 1.231, 12.45], [6.883, 6.182, 10.81], [1.674, 5.505, 10.338], [7.878, 8.312, 11.899], [6.872, 1.919, 11.06], [4.399, 2.02, 8.055], [7.486, 9.611, 6.002], [4.038, 2.062, 9.638], [6.616, 2.41, 12.611], [3.116, 0.889, 10.255], [7.523, 0.43, 11.413], [7.993, 0.663, 5.86], [10.472, 0.589, 6.245], [8.596, 8.468, 5.588], [5.233, 1.905, 13.588], [4.343, 5.709, 10.414], [9.773, 7.464, 6.143], [3.448, 8.718, 5.099], [9.188, 4.302, 8.273], [2.674, 0.878, 11.845], [3.411, 1.947, 6.758], [8.122, 6.637, 11.756], [0.634, 7.739, 5.254], [0.071, 2.449, 11.833], [2.069, 1.305, 7.416], [2.103, 9.998, 12.331], [1.936, 9.653, 15.148], [7.568, 9.432, 10.715], [0.632, 6.66, 11.002], [7.846, 2.908, 10.25], [2.666, 6.396, 6.051], [0.243, 10.16, 8.641], [8.789, 9.082, 9.722], [3.253, 3.426, 10.058], [1.097, 6.89, 12.503], [9.349, 5.873, 6.071], [6.217, 9.65, 9.808], [2.359, 9.604, 16.658], [0.725, 7.984, 10.057], [8.902, 1.745, 8.139], [5.485, 1.953, 10.312], [9.834, 4.478, 6.784], [1.169, 9.998, 17.877], [7.488, 2.822, 16.769], [10.367, 2.694, 10.21], [1.863, 9.152, 6.939], [10.144, 7.732, 7.72], [6.03, 9.548, 5.229], [9.42, 3.087, 5.979], [0.948, 4.583, 6.933], [9.185, 1.55, 6.539], [3.348, 5.159, 8.116], [5.454, 6.914, 10.395], [7.209, 9.273, 7.565], [2.166, 7.961, 5.825], [4.817, 3.24, 14.332], [10.198, 8.7, 9.042], [7.631, 4.164, 15.883], [1.078, 0.036, 7.301], [4.611, 9.432, 7.408], [5.838, 8.989, 8.363], [5.655, 7.423, 8.751], [0.628, 4.343, 20.273], [3.738, 6.547, 19.131], [1.78, 4.36, 23.848], [7.363, 1.336, 16.168], [8.537, 7.93, 19.581], [4.218, 0.85, 23.898], [9.98, 0.902, 18.466], [6.298, 3.017, 17.951], [1.815, 2.613, 21.892], [6.14, 9.746, 18.118], [1.778, 0.859, 23.845], [7.031, 7.854, 23.849], [0.552, 0.706, 20.179], [5.656, 4.354, 22.375], [0.408, 4.356, 22.373], [8.324, 6.103, 23.473], [1.062, 5.596, 18.072], [7.272, 2.684, 19.801], [8.845, 9.835, 17.804], [1.976, 6.052, 19.802], [6.044, 6.13, 18.13], [4.221, 4.352, 23.899], [5.656, 0.852, 22.376], [9.469, 0.855, 23.901], [3.695, 5.162, 16.874], [1.817, 9.604, 21.891], [9.186, 2.576, 14.672], [9.472, 4.354, 23.899], [6.002, 0.577, 14.203], [1.001, 7.861, 20.154], [9.787, 2.607, 22.083], [0.733, 2.58, 18.294], [8.478, 4.305, 19.976], [8.322, 9.602, 23.474], [9.792, 9.608, 22.085], [4.539, 2.602, 22.086], [7.388, 9.571, 19.739], [3.148, 4.359, 20.06], [7.066, 6.105, 21.89], [9.79, 6.105, 22.08], [3.822, 9.258, 19.236], [4.563, 4.567, 18.565], [6.06, 7.901, 20.142], [10.012, 4.327, 18.582], [8.321, 2.604, 23.476], [4.541, 9.601, 22.083], [7.067, 9.599, 21.892], [7.031, 4.356, 23.846], [1.78, 7.853, 23.842], [4.501, 0.712, 18.663], [1.817, 6.101, 21.887], [9.45, 7.794, 17.503], [0.367, 7.547, 16.192], [4.541, 6.102, 22.083], [0.405, 0.858, 22.375], [5.932, 0.96, 20.185], [3.074, 0.887, 20.105], [5.938, 4.347, 20.222], [1.964, 9.633, 19.816], [2.15, 2.647, 19.765], [9.472, 7.852, 23.895], [8.454, 0.936, 19.821], [0.408, 7.854, 22.371], [5.659, 7.852, 22.376], [3.072, 6.102, 23.471], [3.071, 2.604, 23.474], [4.221, 7.852, 23.899], [7.367, 6.177, 19.668], [3.072, 9.601, 23.473], [7.064, 2.603, 21.893], [7.028, 0.853, 23.846], [4.826, 7.92, 18.008], [7.037, 9.602, 16.068], [3.767, 2.612, 18.446], [10.319, 3.874, 12.598], [9.376, 4.494, 14.316], [3.871, 8.734, 13.474], [5.526, 5.444, 15.189], [5.432, 8.347, 16.029], [8.774, 2.68, 17.892], [2.024, 6.254, 16.094], [3.582, 0.13, 16.989], [0.237, 9.016, 13.626], [8.863, 5.921, 18.115], [0.625, 4.97, 15.113], [8.213, 5.909, 13.222], [8.508, 9.892, 14.605], [4.039, 1.289, 12.67], [2.242, 4.686, 13.047], [7.966, 7.853, 16.314], [3.188, 6.413, 14.524], [8.147, 1.139, 13.839]]}, "structure_after_r2SCAN": {"cell_angstrom": [10.5, 10.5, 29.0], "elements": "O O O Si O Si Si Si O O O O O O Si O Si Si O O O O O O Si O Si O O Si Si Si O Si O O O Si Si O O O O O O O O Si O O O Si O Si O O O O O O Si O Si O Si O Si O Si O Si O O O O O O O Hf O O O O O O Hf Hf Hf O Hf O Hf O O Hf O O O O O O O O O O Hf O O Hf O O O O Hf O Hf Hf O O O O Hf O Hf O O Hf O O O Hf Hf O O Hf Hf Hf Hf O Hf Hf O O Hf Zr O O Zr Sr Sr O O Zr O Sr O O O O O Sr O O Zr", "tags": "10100011111111100111100011000101010111110011101110101110000000100111000011211211212212221111122212121121122211221111222221211221111121222221222111111111111111111111", "positions_angstrom": [[5.11, 7.998, 11.486], [4.009, 0.845, 5.695], [1.839, 2.206, 12.019], [4.506, 9.771, 5.81], [3.148, 3.468, 6.163], [2.521, 4.906, 6.759], [3.1, 5.035, 9.693], [9.2, 2.954, 9.189], [3.21, 8.419, 16.806], [9.463, 6.277, 10.778], [9.829, 1.447, 12.247], [6.843, 6.132, 10.781], [1.652, 5.508, 10.296], [7.869, 8.307, 11.815], [6.981, 1.952, 11.008], [4.399, 2.02, 8.055], [7.486, 9.611, 6.002], [4.131, 2.128, 9.629], [6.743, 2.459, 12.56], [3.254, 0.917, 10.203], [7.591, 0.456, 11.345], [7.993, 0.663, 5.86], [10.472, 0.589, 6.245], [8.596, 8.468, 5.588], [5.353, 1.956, 13.516], [4.265, 5.809, 10.457], [9.773, 7.464, 6.143], [3.448, 8.718, 5.099], [9.188, 4.302, 8.273], [2.804, 0.888, 11.774], [3.411, 1.947, 6.758], [8.12, 6.649, 11.64], [0.634, 7.739, 5.254], [0.289, 2.593, 11.665], [2.069, 1.305, 7.416], [2.231, 9.99, 12.169], [2.257, 10.002, 14.872], [7.572, 9.456, 10.664], [0.565, 6.614, 10.963], [8.019, 2.938, 10.294], [2.666, 6.396, 6.051], [0.243, 10.16, 8.641], [8.776, 9.079, 9.667], [3.342, 3.48, 10.084], [0.904, 6.788, 12.506], [9.349, 5.873, 6.071], [6.211, 9.699, 9.78], [2.744, 9.97, 16.358], [0.71, 7.986, 10.083], [8.902, 1.745, 8.139], [5.605, 2.078, 10.257], [9.834, 4.478, 6.784], [1.591, 10.42, 17.56], [7.859, 3.163, 16.45], [10.567, 2.764, 10.044], [1.863, 9.152, 6.939], [10.144, 7.732, 7.72], [6.03, 9.548, 5.229], [9.42, 3.087, 5.979], [0.948, 4.583, 6.933], [9.185, 1.55, 6.539], [3.348, 5.159, 8.116], [5.454, 6.935, 10.377], [7.209, 9.273, 7.565], [2.166, 7.961, 5.825], [4.902, 3.337, 14.15], [10.203, 8.697, 9.038], [7.944, 4.48, 15.528], [1.078, 0.036, 7.301], [4.611, 9.432, 7.408], [5.838, 8.989, 8.363], [5.655, 7.423, 8.751], [1.064, 4.74, 19.908], [4.174, 6.913, 18.848], [2.263, 4.76, 23.49], [7.634, 1.691, 15.84], [8.966, 8.276, 19.241], [4.702, 1.251, 23.54], [10.411, 1.292, 18.135], [6.697, 3.382, 17.64], [2.298, 3.013, 21.534], [6.542, 10.092, 17.741], [2.262, 1.26, 23.487], [7.514, 8.254, 23.491], [1.021, 1.132, 19.836], [6.139, 4.754, 22.017], [0.891, 4.757, 22.015], [8.808, 6.503, 23.115], [1.448, 6.024, 17.751], [7.721, 3.062, 19.458], [9.292, 10.197, 17.584], [2.396, 6.438, 19.462], [6.454, 6.488, 17.797], [4.704, 4.753, 23.541], [6.139, 1.252, 22.018], [9.952, 1.256, 23.543], [4.091, 5.571, 16.572], [2.3, 10.005, 21.533], [9.601, 2.836, 14.532], [9.955, 4.755, 23.54], [6.13, 0.637, 14.154], [1.456, 8.258, 19.823], [10.271, 3.008, 21.725], [1.148, 2.978, 17.934], [8.936, 4.669, 19.614], [8.806, 10.003, 23.116], [10.276, 10.008, 21.727], [5.022, 3.003, 21.727], [7.846, 9.954, 19.352], [3.57, 4.73, 19.699], [7.549, 6.506, 21.531], [10.274, 6.505, 21.721], [4.254, 9.643, 18.909], [4.984, 4.929, 18.224], [6.508, 8.297, 19.783], [10.439, 4.708, 18.206], [8.804, 3.005, 23.118], [5.024, 10.002, 21.725], [7.55, 9.999, 21.534], [7.514, 4.757, 23.487], [2.264, 8.254, 23.484], [4.934, 1.096, 18.302], [2.3, 6.502, 21.528], [9.771, 8.166, 17.15], [0.674, 7.892, 15.816], [5.024, 6.503, 21.724], [0.888, 1.258, 22.017], [6.387, 1.329, 19.81], [3.529, 1.277, 19.746], [6.39, 4.741, 19.878], [2.406, 10.028, 19.47], [2.577, 3.021, 19.395], [9.956, 8.253, 23.537], [8.914, 1.34, 19.51], [0.891, 8.254, 22.012], [6.142, 8.252, 22.018], [3.555, 6.502, 23.113], [3.554, 3.004, 23.116], [4.704, 8.252, 23.541], [7.788, 6.537, 19.308], [3.556, 10.001, 23.115], [7.548, 3.003, 21.534], [7.511, 1.254, 23.487], [5.196, 8.242, 17.698], [7.189, 9.914, 15.693], [4.17, 2.981, 18.067], [10.594, 4.039, 12.391], [9.72, 4.756, 14.107], [4.183, 9.019, 13.4], [5.854, 5.713, 14.758], [5.68, 8.571, 15.687], [9.166, 3.035, 17.522], [2.341, 6.592, 15.806], [4.018, 0.455, 16.641], [0.452, 9.103, 13.516], [9.246, 6.274, 17.742], [0.944, 5.185, 15.012], [8.253, 5.968, 13.115], [8.773, 10.194, 14.353], [4.19, 1.237, 12.618], [2.536, 4.764, 12.928], [8.246, 8.238, 16.044], [3.435, 6.664, 14.192], [8.43, 1.468, 13.709]]}, "run_times": ["melt and quench of 2 cells with the learned potential PET-MAD, 64 runs (164 atoms): 3,184 to 4,962 s each on 4 vCPUs (AMD EPYC, Intel Xeon).", "r²SCAN relaxation, 128 runs (164 atoms): 120 to 1,260 s each on 16 vCPUs (AMD EPYC, Intel Xeon).", "HSE06 single point, 4 runs (164 atoms): 461 to 1,024 s each on 16 vCPUs (AMD EPYC, Intel Xeon)."]}